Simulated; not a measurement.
{"formula": "Hf3TiO8", "space_group": "P-1", "property": "shifts of the vibrations at Γ with pressure", "method": {"name": "harmonic modes at Γ, from force constants by perturbation theory in r²SCAN, in cells with 2% less and more volume, with the shape and atoms relaxed", "program": "The DFT code, with our own scripts for the modes and their slopes", "known_error": "In our tests on 14 insulators without moments, half of 62 measured slopes, all under 10 cm⁻¹ per GPa, were met within 0.4, and nine in ten within 1.1."}, "notes": ["A Grüneisen parameter is −d ln ν/d ln V, and a slope is that times the frequency over the bulk modulus, both at zero pressure and 0 K.", "In our tests, two codes' Grüneisen parameters differed by up to 0.15 for lines above 170 cm⁻¹, and mostly by up to 0.4 for those from 90 to 150, and none under 90 was compared. For a line near 90 cm⁻¹ that pressure softens fast, they were −5.9 and −4.4.", "Polar modes are taken at their transverse frequencies.", "The cell's angles change too, so the axes' changes needn't add up to the volume's.", "The values leave out spin–orbit coupling.", "The remaining notes are on the crystal's structure and ground state.", "In a wide-gap oxide of Ti, V, Nb, Ta, Mo or W, the gap in r²SCAN is typically 0 to 15% below the measured edge of absorption, by our tests."], "structure": {"cell": {"a": 5.044, "b": 5.26, "c": 10.203, "alpha": 90.66, "beta": 90.83, "gamma": 99.17}, "sites": [["Hf", "2i", 0.2154, 0.2859, 0.4804], ["Hf", "2i", 0.2183, 0.2916, 0.9786], ["Hf", "2i", 0.2201, 0.794, 0.7704], ["Ti", "2i", 0.2484, 0.7938, 0.2731], ["O", "2i", 0.0391, 0.0346, 0.6243], ["O", "2i", 0.0505, 0.0217, 0.1219], ["O", "2i", 0.0613, 0.533, 0.6248], ["O", "2i", 0.0633, 0.5293, 0.1342], ["O", "2i", 0.4273, 0.6471, 0.407], ["O", "2i", 0.426, 0.6567, 0.9168], ["O", "2i", 0.4337, 0.137, 0.3383], ["O", "2i", 0.4449, 0.16, 0.8323]], "relaxed_in": "r²SCAN", "starting_structure": "an ordered model of a disordered alloy, made by putting other elements into a structure from the Materials Project or the Crystallography Open Database and relaxing it with the learned potential PET-OMat"}, "values": {"highest_mode_slope_cm-1_per_GPa": 2.7, "highest_mode_gruneisen_parameter": 0.6, "least_gruneisen_parameter_of_modes_from_50_cm-1": null, "modes": [{"frequency_cm-1": 76, "symmetry": "Au", "allowed_in": "infrared", "gruneisen_parameter": null, "slope_cm-1_per_GPa": null, "kinetic_energy_and_motion": "Hf 81%, O 19%"}, {"frequency_cm-1": 90, "symmetry": "Au", "allowed_in": "infrared", "gruneisen_parameter": null, "slope_cm-1_per_GPa": null, "kinetic_energy_and_motion": "Hf 74%, O 19%"}, {"frequency_cm-1": 99, "symmetry": "Ag", "allowed_in": "Raman", "gruneisen_parameter": 2.5, "slope_cm-1_per_GPa": 1.4, "kinetic_energy_and_motion": "Hf 75%"}, {"frequency_cm-1": 107, "symmetry": "Ag", "allowed_in": "Raman", "gruneisen_parameter": null, "slope_cm-1_per_GPa": null, "kinetic_energy_and_motion": "O 59%, Hf 34%"}, {"frequency_cm-1": 115, "symmetry": "Ag", "allowed_in": "Raman", "gruneisen_parameter": null, "slope_cm-1_per_GPa": null, "kinetic_energy_and_motion": "Hf 64%, O 32%"}, {"frequency_cm-1": 129, "symmetry": "Au", "allowed_in": "infrared", "gruneisen_parameter": 4.2, "slope_cm-1_per_GPa": 3.0, "kinetic_energy_and_motion": "Hf 80%"}, {"frequency_cm-1": 130, "symmetry": "Ag", "allowed_in": "Raman", "gruneisen_parameter": 2.1, "slope_cm-1_per_GPa": 1.6, "kinetic_energy_and_motion": "Hf 89%"}, {"frequency_cm-1": 139, "symmetry": "Ag", "allowed_in": "Raman", "gruneisen_parameter": 1.3, "slope_cm-1_per_GPa": 1.0, "kinetic_energy_and_motion": "Hf 80%"}, {"frequency_cm-1": 146, "symmetry": "Ag", "allowed_in": "Raman", "gruneisen_parameter": 1.6, "slope_cm-1_per_GPa": 1.4, "kinetic_energy_and_motion": "Hf 95%"}, {"frequency_cm-1": 160, "symmetry": "Au", "allowed_in": "infrared", "gruneisen_parameter": 3.8, "slope_cm-1_per_GPa": 3.5, "kinetic_energy_and_motion": "Hf 60%, O 30%"}, {"frequency_cm-1": 163, "symmetry": "Ag", "allowed_in": "Raman", "gruneisen_parameter": null, "slope_cm-1_per_GPa": null, "kinetic_energy_and_motion": "Hf 58%, O 29%"}, {"frequency_cm-1": 173, "symmetry": "Au", "allowed_in": "infrared", "gruneisen_parameter": 2.42, "slope_cm-1_per_GPa": 2.4, "kinetic_energy_and_motion": "Hf 68%, O 27%"}, {"frequency_cm-1": 176, "symmetry": "Ag", "allowed_in": "Raman", "gruneisen_parameter": 1.31, "slope_cm-1_per_GPa": 1.3, "kinetic_energy_and_motion": "Hf 90%"}, {"frequency_cm-1": 180, "symmetry": "Au", "allowed_in": "infrared", "gruneisen_parameter": null, "slope_cm-1_per_GPa": null, "kinetic_energy_and_motion": "Hf 63%, O 33%"}, {"frequency_cm-1": 190, "symmetry": "Ag", "allowed_in": "Raman", "gruneisen_parameter": 1.12, "slope_cm-1_per_GPa": 1.2, "kinetic_energy_and_motion": "Hf 92%"}, {"frequency_cm-1": 196, "symmetry": "Au", "allowed_in": "infrared", "gruneisen_parameter": 1.43, "slope_cm-1_per_GPa": 1.6, "kinetic_energy_and_motion": "Hf 85%"}, {"frequency_cm-1": 202, "symmetry": "Ag", "allowed_in": "Raman", "gruneisen_parameter": 2.44, "slope_cm-1_per_GPa": 2.8, "kinetic_energy_and_motion": "Hf 62%, O 37%"}, {"frequency_cm-1": 213, "symmetry": "Ag", "allowed_in": "Raman", "gruneisen_parameter": 5.53, "slope_cm-1_per_GPa": 6.7, "kinetic_energy_and_motion": "O 73%"}, {"frequency_cm-1": 222, "symmetry": "Au", "allowed_in": "infrared", "gruneisen_parameter": null, "slope_cm-1_per_GPa": null, "kinetic_energy_and_motion": "O 81%"}, {"frequency_cm-1": 241, "symmetry": "Ag", "allowed_in": "Raman", "gruneisen_parameter": 1.15, "slope_cm-1_per_GPa": 1.6, "kinetic_energy_and_motion": "Hf 58%, O 41%"}, {"frequency_cm-1": 245, "symmetry": "Au", "allowed_in": "infrared", "gruneisen_parameter": 1.44, "slope_cm-1_per_GPa": 2.0, "kinetic_energy_and_motion": "O 71%, Hf 18%"}, {"frequency_cm-1": 254, "symmetry": "Au", "allowed_in": "infrared", "gruneisen_parameter": 2.9, "slope_cm-1_per_GPa": 4.2, "kinetic_energy_and_motion": "O 67%, Ti 23%"}, {"frequency_cm-1": 274, "symmetry": "Ag", "allowed_in": "Raman", "gruneisen_parameter": 1.28, "slope_cm-1_per_GPa": 2.0, "kinetic_energy_and_motion": "O 61%, Ti 33%"}, {"frequency_cm-1": 274, "symmetry": "Au", "allowed_in": "infrared", "gruneisen_parameter": 1.59, "slope_cm-1_per_GPa": 2.5, "kinetic_energy_and_motion": "O 59%, Hf 23%, Ti 18%"}, {"frequency_cm-1": 281, "symmetry": "Au", "allowed_in": "infrared", "gruneisen_parameter": null, "slope_cm-1_per_GPa": null, "kinetic_energy_and_motion": "O 80%"}, {"frequency_cm-1": 293, "symmetry": "Au", "allowed_in": "infrared", "gruneisen_parameter": 1.48, "slope_cm-1_per_GPa": 2.5, "kinetic_energy_and_motion": "O 61%, Hf 20%, Ti 18%"}, {"frequency_cm-1": 297, "symmetry": "Ag", "allowed_in": "Raman", "gruneisen_parameter": 2.11, "slope_cm-1_per_GPa": 3.6, "kinetic_energy_and_motion": "O 56%, Ti 25%, Hf 20%"}, {"frequency_cm-1": 301, "symmetry": "Ag", "allowed_in": "Raman", "gruneisen_parameter": 3.22, "slope_cm-1_per_GPa": 5.5, "kinetic_energy_and_motion": "O 78%, Ti 16%"}, {"frequency_cm-1": 311, "symmetry": "Au", "allowed_in": "infrared", "gruneisen_parameter": 0.59, "slope_cm-1_per_GPa": 1.0, "kinetic_energy_and_motion": "O 56%, Ti 35%"}, {"frequency_cm-1": 313, "symmetry": "Ag", "allowed_in": "Raman", "gruneisen_parameter": 0.96, "slope_cm-1_per_GPa": 1.7, "kinetic_energy_and_motion": "O 74%"}, {"frequency_cm-1": 330, "symmetry": "Ag", "allowed_in": "Raman", "gruneisen_parameter": 0.63, "slope_cm-1_per_GPa": 1.2, "kinetic_energy_and_motion": "O 85%"}, {"frequency_cm-1": 334, "symmetry": "Au", "allowed_in": "infrared", "gruneisen_parameter": 1.09, "slope_cm-1_per_GPa": 2.1, "kinetic_energy_and_motion": "O 73%, Ti 17%"}, {"frequency_cm-1": 338, "symmetry": "Ag", "allowed_in": "Raman", "gruneisen_parameter": 1.4, "slope_cm-1_per_GPa": 2.7, "kinetic_energy_and_motion": "Ti 42%, O 36%, Hf 21%"}, {"frequency_cm-1": 343, "symmetry": "Au", "allowed_in": "infrared", "gruneisen_parameter": 1.0, "slope_cm-1_per_GPa": 1.9, "kinetic_energy_and_motion": "O 77%, Ti 17%"}, {"frequency_cm-1": 350, "symmetry": "Au", "allowed_in": "infrared", "gruneisen_parameter": 2.0, "slope_cm-1_per_GPa": 4.0, "kinetic_energy_and_motion": "O 88%"}, {"frequency_cm-1": 356, "symmetry": "Ag", "allowed_in": "Raman", "gruneisen_parameter": null, "slope_cm-1_per_GPa": null, "kinetic_energy_and_motion": "O 76%, Ti 21%"}, {"frequency_cm-1": 361, "symmetry": "Au", "allowed_in": "infrared", "gruneisen_parameter": 1.55, "slope_cm-1_per_GPa": 3.2, "kinetic_energy_and_motion": "O 78%, Ti 16%"}, {"frequency_cm-1": 381, "symmetry": "Ag", "allowed_in": "Raman", "gruneisen_parameter": 0.61, "slope_cm-1_per_GPa": 1.3, "kinetic_energy_and_motion": "O 81%"}, {"frequency_cm-1": 390, "symmetry": "Au", "allowed_in": "infrared", "gruneisen_parameter": 1.79, "slope_cm-1_per_GPa": 4.0, "kinetic_energy_and_motion": "O 83%"}, {"frequency_cm-1": 398, "symmetry": "Au", "allowed_in": "infrared", "gruneisen_parameter": 1.67, "slope_cm-1_per_GPa": 3.8, "kinetic_energy_and_motion": "O 82%"}, {"frequency_cm-1": 404, "symmetry": "Ag", "allowed_in": "Raman", "gruneisen_parameter": 1.63, "slope_cm-1_per_GPa": 3.8, "kinetic_energy_and_motion": "O 92%"}, {"frequency_cm-1": 407, "symmetry": "Ag", "allowed_in": "Raman", "gruneisen_parameter": 1.39, "slope_cm-1_per_GPa": 3.2, "kinetic_energy_and_motion": "O 96%"}, {"frequency_cm-1": 424, "symmetry": "Au", "allowed_in": "infrared", "gruneisen_parameter": 0.6, "slope_cm-1_per_GPa": 1.4, "kinetic_energy_and_motion": "O 85%"}, {"frequency_cm-1": 460, "symmetry": "Ag", "allowed_in": "Raman", "gruneisen_parameter": 1.06, "slope_cm-1_per_GPa": 2.8, "kinetic_energy_and_motion": "O 94%; stretches Ti–O"}, {"frequency_cm-1": 484, "symmetry": "Ag", "allowed_in": "Raman", "gruneisen_parameter": 0.52, "slope_cm-1_per_GPa": 1.4, "kinetic_energy_and_motion": "O 95%"}, {"frequency_cm-1": 487, "symmetry": "Au", "allowed_in": "infrared", "gruneisen_parameter": 1.04, "slope_cm-1_per_GPa": 2.9, "kinetic_energy_and_motion": "O 91%"}, {"frequency_cm-1": 495, "symmetry": "Ag", "allowed_in": "Raman", "gruneisen_parameter": 0.47, "slope_cm-1_per_GPa": 1.3, "kinetic_energy_and_motion": "O 98%"}, {"frequency_cm-1": 500, "symmetry": "Au", "allowed_in": "infrared", "gruneisen_parameter": -0.13, "slope_cm-1_per_GPa": -0.4, "kinetic_energy_and_motion": "O 94%"}, {"frequency_cm-1": 509, "symmetry": "Au", "allowed_in": "infrared", "gruneisen_parameter": null, "slope_cm-1_per_GPa": null, "kinetic_energy_and_motion": "O 99%"}, {"frequency_cm-1": 511, "symmetry": "Au", "allowed_in": "infrared", "gruneisen_parameter": 1.37, "slope_cm-1_per_GPa": 4.0, "kinetic_energy_and_motion": "O 98%"}, {"frequency_cm-1": 513, "symmetry": "Ag", "allowed_in": "Raman", "gruneisen_parameter": 0.76, "slope_cm-1_per_GPa": 2.2, "kinetic_energy_and_motion": "O 99%"}, {"frequency_cm-1": 517, "symmetry": "Ag", "allowed_in": "Raman", "gruneisen_parameter": 0.69, "slope_cm-1_per_GPa": 2.0, "kinetic_energy_and_motion": "O 98%"}, {"frequency_cm-1": 531, "symmetry": "Au", "allowed_in": "infrared", "gruneisen_parameter": 0.59, "slope_cm-1_per_GPa": 1.8, "kinetic_energy_and_motion": "O 97%"}, {"frequency_cm-1": 554, "symmetry": "Ag", "allowed_in": "Raman", "gruneisen_parameter": 1.17, "slope_cm-1_per_GPa": 3.7, "kinetic_energy_and_motion": "O 99%"}, {"frequency_cm-1": 557, "symmetry": "Au", "allowed_in": "infrared", "gruneisen_parameter": 0.91, "slope_cm-1_per_GPa": 2.9, "kinetic_energy_and_motion": "O 98%"}, {"frequency_cm-1": 564, "symmetry": "Ag", "allowed_in": "Raman", "gruneisen_parameter": 1.35, "slope_cm-1_per_GPa": 4.3, "kinetic_energy_and_motion": "O 99%"}, {"frequency_cm-1": 577, "symmetry": "Ag", "allowed_in": "Raman", "gruneisen_parameter": 1.51, "slope_cm-1_per_GPa": 5.0, "kinetic_energy_and_motion": "O 99%"}, {"frequency_cm-1": 591, "symmetry": "Au", "allowed_in": "infrared", "gruneisen_parameter": 1.46, "slope_cm-1_per_GPa": 4.9, "kinetic_energy_and_motion": "O 97%"}, {"frequency_cm-1": 596, "symmetry": "Au", "allowed_in": "infrared", "gruneisen_parameter": 1.51, "slope_cm-1_per_GPa": 5.1, "kinetic_energy_and_motion": "O 99%"}, {"frequency_cm-1": 601, "symmetry": "Ag", "allowed_in": "Raman", "gruneisen_parameter": 0.31, "slope_cm-1_per_GPa": 1.1, "kinetic_energy_and_motion": "O 99%"}, {"frequency_cm-1": 642, "symmetry": "Ag", "allowed_in": "Raman", "gruneisen_parameter": 1.05, "slope_cm-1_per_GPa": 3.8, "kinetic_energy_and_motion": "O 98%"}, {"frequency_cm-1": 660, "symmetry": "Au", "allowed_in": "infrared", "gruneisen_parameter": 0.99, "slope_cm-1_per_GPa": 3.7, "kinetic_energy_and_motion": "O 99%"}, {"frequency_cm-1": 669, "symmetry": "Ag", "allowed_in": "Raman", "gruneisen_parameter": 1.09, "slope_cm-1_per_GPa": 4.1, "kinetic_energy_and_motion": "O 98%"}, {"frequency_cm-1": 727, "symmetry": "Au", "allowed_in": "infrared", "gruneisen_parameter": 1.26, "slope_cm-1_per_GPa": 5.2, "kinetic_energy_and_motion": "O 98%"}, {"frequency_cm-1": 735, "symmetry": "Ag", "allowed_in": "Raman", "gruneisen_parameter": 0.72, "slope_cm-1_per_GPa": 3.0, "kinetic_energy_and_motion": "O 98%; stretches Ti–O"}, {"frequency_cm-1": 740, "symmetry": "Au", "allowed_in": "infrared", "gruneisen_parameter": 0.88, "slope_cm-1_per_GPa": 3.7, "kinetic_energy_and_motion": "O 99%"}, {"frequency_cm-1": 761, "symmetry": "Au", "allowed_in": "infrared", "gruneisen_parameter": 0.86, "slope_cm-1_per_GPa": 3.7, "kinetic_energy_and_motion": "O 95%"}, {"frequency_cm-1": 779, "symmetry": "Ag", "allowed_in": "Raman", "gruneisen_parameter": 0.66, "slope_cm-1_per_GPa": 2.9, "kinetic_energy_and_motion": "O 98%"}, {"frequency_cm-1": 784, "symmetry": "Ag", "allowed_in": "Raman", "gruneisen_parameter": 0.6, "slope_cm-1_per_GPa": 2.7, "kinetic_energy_and_motion": "O 88%"}], "bulk_modulus_GPa": 176, "percent_change_of_axes_for_1_percent_of_volume": {"a": 0.39, "b": 0.55, "c": 0.06}}, "ground_state": {"method": "r²SCAN", "program": "dft", "energy_above_hull_meV_per_atom": 27, "magnetic_order": "none"}, "notes_on_the_results": {"notes": ["The lines at 76, 90, 107, 115, 163, 180, 222, 281, 356 and 509 cm⁻¹ move too unevenly on the two sides to have a single slope. Squeezing and stretching give Grüneisen parameters of 5.40 and 3.15 at 76 cm⁻¹; 8.49 and 5.09 at 90 cm⁻¹; 6.33 and −0.53 at 107 cm⁻¹; 1.75 and −0.09 at 115 cm⁻¹; 2.30 and 0.99 at 163 cm⁻¹; 2.36 and 1.37 at 180 cm⁻¹; 2.65 and 0.92 at 222 cm⁻¹; 1.83 and 1.10 at 281 cm⁻¹; 1.01 and 0.56 at 356 cm⁻¹; 0.43 and 0.73 at 509 cm⁻¹. Any other figure for such a line is the mean of the two sides', and counts as no value.", "A separate calculation of its harmonic spectrum, by frozen waves, found no imaginary mode at its own wavevectors."]}, "run_times": {"this_property": ["r²SCAN relaxation in a fixed cell, 11 runs (24 atoms, 144 k-points): from 32 s (3 steps) to 80 s (7 steps) on 16 vCPUs (AMD EPYC), summing to 11 min.", "r²SCAN DFPT Γ-point phonons with their ground state, 3 runs (24 atoms, 40 k-points): 74 to 89 s each on 16 vCPUs (AMD EPYC), summing to 4.0 min.", "Together these used 3.9 vCPU-hours."]}}